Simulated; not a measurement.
{"formula": "CsCdMnCl5", "space_group": "C2/c", "property": "refractive index and optical absorption", "method": {"name": "r²SCAN+U+rVV10 by independent particles, moved to HSE06's gap, without excitons, local fields, phonons or spin–orbit coupling", "program": "dft", "known_error": "We have no test on magnets, and in our tests on 54 other crystals with direct gaps over 1.2 eV, it missed the refractive index measured below the gap by 3% on average."}, "notes": ["In a magnet one shift for all transitions is crude, and those within an ion's own shell, which colour many such crystals, are missing.", "The onsets share the error of HSE06's gap. We have no test on such salts of divalent manganese, and in our tests on ten ionic halides without moments, to which it gave 4 to 6 eV, HSE06 was 1.1 to 2.6 eV narrower than the measured band gap.", "The remaining notes are on the crystal's structure and ground state.", "In our tests on five chlorides and bromides, the gap in r²SCAN with a U was up to 1.5 eV too narrow.", "r²SCAN+U+rVV10 can choose the wrong magnetic order, or give one to a crystal that really has none."], "structure": {"cell": {"a": 8.91, "b": 12.218, "c": 9.376, "beta": 111}, "sites": [["Cs", "4e", 0, 0.35, 0.25], ["Cd", "4a", 0, 0, 0], ["Mn", "4e", 0, 0.69, 0.25], ["Cl", "4e", 0, 0.0723, 0.25], ["Cl", "8f", 0.1067, 0.1996, 0.6016], ["Cl", "8f", 0.1924, 0.4191, 0.941]], "relaxed_in": "r²SCAN+U+rVV10 (U = 1.7 eV on Mn)", "starting_structure": "a calculated one from the Alexandria database"}, "values": {"refractive_index_at_long_wavelengths": 1.72, "electronic_permittivity": 2.95, "refractive_index_at_589_nm": 1.75, "refractive_index_at_589_nm_by_polarisation": {"at 5° from a": 1.73, "along b": 1.75, "nearly perpendicular to the ab plane": 1.76}, "birefringence_at_long_wavelengths": 0.03, "birefringence_at_589_nm": 0.033, "abbe_number": 36, "onset_of_direct_absorption_at_1_per_μm_eV": 4.66, "onset_above_band_gap_eV": 0.21, "onset_of_direct_absorption_at_10_per_μm_eV": 5.82, "direct_absorption_at_589_nm_per_μm": 0, "efficiency_of_an_ideal_solar_cell_0.5_μm_thick_by_direct_absorption_percent": 0.0}, "ground_state": {"method": "r²SCAN+U+rVV10", "program": "dft", "energy_above_hull_meV_per_atom": 73, "magnetic_order": "antiferromagnetic"}, "notes_on_the_results": {"notes": ["Every transition is moved up by 0.77 eV, which makes the least direct gap 4.45 eV, as in HSE06. That is also its band gap.", "The transition across r²SCAN+U+rVV10's least direct gap is forbidden or nearly so: its Kane energy 2|p|²/m is under 0.01 eV. The first transition at that point whose mean Kane energy is 1 eV or more lies 0.32 eV higher.", "Some polarisation reaches 1 per μm at 4.60 eV, and at 4.77 eV all of them do, a spread of 0.16 eV. The first polarisation lies nearly perpendicular to the bc plane and the last along c, 85° apart.", "Up to 11 eV, the mean ε₂, smoothed by 0.1 eV, has peaks of 0.60 at 5.3 eV, 2.7 at 7.1 eV and 3.6 at 9.1 eV."]}, "run_times": {"this_property": ["HSE06 single point with band energies (32 atoms, 6 k-points, bands at 6 k-points, spin-polarised): 94 s on 32 vCPUs (Intel Xeon).", "r²SCAN+U+rVV10 single point with independent-particle optics (32 atoms, 48 k-points, 24-point k-mesh for the optics, 345 bands, k·p interpolation between the k-points, spin-polarised): 5.0 min on 16 vCPUs (Intel Xeon).", "r²SCAN+U+rVV10 single point with independent-particle optics (32 atoms, 48 k-points, 1 k-point for the optics, 100 empty bands, spin-polarised): 2.6 min on 16 vCPUs (Intel Xeon).", "Together these used 2.9 vCPU-hours."]}}